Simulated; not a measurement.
{"formula": "Ta3AlB8", "space_group": "P6/mmm", "property": "relaxed structure and formation energy", "method": {"name": "r²SCAN", "program": "dft", "known_error": "On alloys and other crystals with few anions or none in our tests, it missed measured formation enthalpies by 0.05 eV per atom and volumes by 1.5% on average. Its competing phases and elements may have used one too. Put on one zero, their energies agreed within 0.13 meV per atom in nine of ten, but about one magnetic run in fifty ended in another state."}, "notes": ["A learned potential took the relaxation's first steps, and DFT finished it. No distortion of lower symmetry was looked for, except any that an order of spins or orbitals brings, so the crystal may be unstable against one.", "The values with spin–orbit coupling rest on a further run, with no atom moved. All the others leave it out.", "The hull is built from a list of measured and predicted phases of these elements, in the same method. Most of those were relaxed by a learned potential and then loosely by DFT, which in a few left the potential's cell as it was.", "In our tests the cohesive energies of 22 transition metals missed by 0.4 eV per atom on average, and a compound carries its elements' errors in proportion.", "The states at the Fermi level are averaged over about 0.1 eV.", "A label such as Ta1 counts that element's sites, in the structure's order.", "The formation energy is relative to bcc Ta, fcc Al and α-rhombohedral B.", "Our list of phases has no other structure of this formula, so none was compared.", "The relaxed crystal is itself among the listed phases, one from the Materials Project."], "values": {"formation_energy_eV_per_atom": -0.524, "energy_above_hull_meV_per_atom": 87, "cohesive_energy_eV_per_atom": 6.94, "band_gap_eV": 0.0, "states_at_fermi_level_per_eV_per_atom": 0.23, "unenhanced_sommerfeld_coefficient_mJ_per_K2_per_mol_of_atoms": 0.55, "density_g_per_cm3": 10.09, "volume_Å3_per_atom": 9.0, "magnetic_order": "none", "formation_energy_with_spin_orbit_eV_per_atom": -0.519, "band_gap_with_spin_orbit_eV": 0.0, "states_at_fermi_level_with_spin_orbit_per_eV_per_atom": 0.23, "dimensions_of_bonding": 3, "is_polar": false, "nearest_neighbours_Å": {"B–B": 1.76, "Al–B": 2.39, "Ta–B": 2.4}, "neighbours": {"Ta1": "12 B at 2.43 Å and 8 Ta (6 at 3.04 and 2 at 3.30 Å)", "Ta2": "12 B (6 at 2.40 and 6 at 2.52 Å) and 7 Ta (6 at 3.04 and 1 at 3.30 Å)", "Al": "12 B at 2.39 Å", "B1": "3 B at 1.76 Å and 6 Ta (3 at 2.40 and 3 at 2.43 Å)", "B2": "3 B at 1.76 Å, 3 Al at 2.39 Å and 3 Ta at 2.52 Å"}, "shortest_distances_of_other_pairs_Å": {"Al–Al": 3.04, "Ta–Al": 3.43}, "lowest_mixture_of_other_formulas": [{"formula": "Ta5B12", "space_group": "R-3m", "share_of_atoms": 0.85, "formation_energy_eV_per_atom": -0.711, "structure_is_from": "our own calculations"}, {"formula": "Al23B50", "space_group": "P-1", "share_of_atoms": 0.097, "formation_energy_eV_per_atom": -0.065, "structure_is_from": "the Materials Project"}, {"formula": "Al", "share_of_atoms": 0.053}], "energy_above_that_mixture_meV_per_atom": 87}, "structure": {"cell": {"a": 3.044, "c": 13.462}, "sites": [["Ta", "1a", 0, 0, 0], ["Ta", "2e", 0, 0, 0.2455], ["Al", "1b", 0, 0, 0.5], ["B", "4h", "1/3", "2/3", 0.1242], ["B", "4h", "1/3", "2/3", 0.3794]], "relaxed_in": "r²SCAN", "before_relaxation": {"source": "a calculated one from the Materials Project", "space_group": "P6/mmm", "cell": {"a": 3.048, "c": 13.452}, "sites": [["Ta", "1a", 0, 0, 0], ["Ta", "2e", 0, 0, 0.2453], ["Al", "1b", 0, 0, 0.5], ["B", "4h", "1/3", "2/3", 0.1242], ["B", "4h", "1/3", "2/3", 0.3794]]}}, "notes_on_the_results": {"notes": ["No moments survive from a start with parallel spins."]}, "run_times": {"relaxation_and_ground_state": ["The learned potential PET-MAD, first guess at the structure, which DFT may not use (12 atoms): 12 s on 4 vCPUs (Intel Xeon).", "r²SCAN single point, 4 runs (12 atoms): from 5 s (432 k-points, light settings) to 8 s (432 k-points, spin-polarised, light settings) on 4 vCPUs, summing to 27 s.", "r²SCAN relaxation, 2 runs (12 atoms): 8 s (432 k-points, 7 steps) and 16 s (1,024 k-points, 6 steps) on 4 vCPUs.", "r²SCAN single point with band energies (12 atoms, 507 k-points, bands at 174 k-points): 33 s on 4 vCPUs (Intel Xeon Platinum 8259CL).", "r²SCAN single point with density of states (12 atoms, 300 k-points, 2,400-point k-mesh for the density of states): 8 s on 4 vCPUs (AMD EPYC 9R45).", "r²SCAN+SOC single point with density of states (12 atoms, 300 k-points, 2,400-point k-mesh for the density of states): 9 s on 16 vCPUs (AMD EPYC).", "Together these used 9.3 vCPU-minutes."]}}